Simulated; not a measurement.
{"formula": "TiSnO4", "space_group": "I4_1md", "property": "point defect", "of": {"defect": "Ti vacancy"}, "method": {"name": "HSE06 supercell at one k-point, with the atoms held where r²SCAN left them after a search in PBEsol, and corrected for its size", "program": "VASP 6.6.1, with our DFT code for the band gap and the permittivities, and pydefect 0.10.1 for the correction", "known_error": "This sort of defect wasn't checked systematically, but donors' levels deeper than 0.1 eV were 0.3 eV from measured ones on average, and anion vacancies' 0.5 eV; it binds localised holes less deeply than our study in r²SCAN, by up to 2 eV in the widest gaps."}, "notes": ["Charges from +4 to −4 were calculated, in a supercell of 96 atoms whose images lie 11.2 Å apart. There, at one mean-value k-point, away from Γ, VASP relaxed 50 defect structures with PBEsol, and then, with r²SCAN, the best at each charge that the defect held. A relaxation stops, often at its first step in the second functional, once it is predicted to gain under 4 meV more in the first or 8 meV in the second, and that gain is counted. One that runs out of steps may have up to 50 meV left. The size correction (after Kumagai and Oba) uses a static permittivity of 26 to 137 by axis.", "At a charge of −2 or above, the vacancy's holes can bond the anions around it in many ways. So further starting structures brought those anions together, or moved one towards the empty site. The most promising new structures, if any, were also relaxed in r²SCAN, and count where it finds them clearly lower. A still lower one isn't ruled out.", "Only the nearest neighbours are listed, so longer bonds may be left out.", "In such a compound of Ti, HSE06's gap may be too wide as well as too narrow, and the levels' depths err with it.", "The remaining notes are on the crystal's structure and ground state.", "The gap in r²SCAN is typically 20 to 30% too narrow, by our tests."], "caution": "Some of these results are doubtful; see the notes after them.", "values": {"host_band_gap_eV": 3.44, "stable_charges": null, "transition_levels": [{"charges": "+3/+1", "above_valence_band_eV": null, "below_conduction_band_eV": null}, {"charges": "+1/-1", "above_valence_band_eV": null, "below_conduction_band_eV": null}, {"charges": "-1/-4", "above_valence_band_eV": 1.4, "below_conduction_band_eV": 2.04}]}, "structure": {"cell": {"a": 6.618, "c": 6.177}, "sites": [["Ti", "4a", 0, 0, 0], ["Sn", "4a", 0, 0, 0.4978], ["O", "8b", 0, 0.1932, 0.7589], ["O", "8b", 0, 0.1965, 0.2363]], "relaxed_in": "r²SCAN", "starting_structure": "a calculated one from the Alexandria database"}, "ground_state": {"method": "r²SCAN", "program": "our DFT code", "energy_above_hull_meV_per_atom": 49, "magnetic_order": "none"}, "notes_on_the_results": {"notes": ["VASP then ran HSE06 on ten of the defect's structures and on the perfect cell, with the atoms held. Those are the states that were stable in r²SCAN or might become so, and the hybrid hasn't tested any other charge. The valence-band top is the perfect cell's highest level, moved by r²SCAN's step from its k-point to the true top, and the gap of 3.4 eV is HSE06's by our DFT code. These values leave out spin–orbit coupling, which hardly changes the ground state's gap.", "The study in r²SCAN has these doubts. The closed shell at a charge of +2 came out unstable beside a stable open one, from whose structure it wasn't started. So a lower form or spin of it may have been missed, and its energy and levels aren't settled. With the Fermi level at the conduction-band bottom, Sn on Ti's site and a distant vacancy of Sn together cost 1.2 eV less, so there this vacancy may turn into such a pair. By this method a hole also traps itself in the perfect crystal, by 0.21 eV, so no more than the rest of its depth binds it to the defect. The hybrid ran only on its structures, so a level beside a charge of +2 isn't settled here either.", "At a charge of 0 it was run only without spin, between two states that have spin. So a lower state there may have been missed, and the level that skips it isn't settled.", "As the Fermi level rises through the gap, the defect's charge seems to go from +3 to +1, then −1, then −4. (+3/+1) isn't settled, and came out 0.81 eV above the valence-band top and 2.63 eV below the conduction-band bottom. It takes more than one electron at once (negative U), and there the charge +2 lies 1.65 eV higher. (+1/−1) isn't settled, and came out 1.28 eV above the valence-band top and 2.16 eV below the conduction-band bottom. It takes more than one electron at once, but there the charge 0 lies 0.02 eV higher, so near that a negative U isn't shown. (−1/−4) lies 1.40 eV above the valence-band top and 2.04 eV below the conduction-band bottom. It takes more than one electron at once (negative U), and there the charge −2 lies 0.46 eV higher and −3 lies 0.10 eV higher.", "Counting from the valence-band top, the study from r²SCAN's energies, in the same gap, has (+4/+3) at 0.37 eV; (+3/+1) at 0.66 eV; (+1/−3) at 1.22 eV; (−3/−4) at 1.40 eV. That study's energy at a charge of −3 isn't plain r²SCAN's, whose self-interaction tends to spread a carrier. The trapped hole's energy is taken from its orbital, as calculated in the same structure without that carrier. Not all of that study's levels are settled.", "At a charge of −4, its 6 nearest O (at first 1.95 to 2.01 Å away) move about 0.2 Å outwards. At a charge of −1, with one unpaired electron and 88% of the atoms' spin on two O, one O atom nearby moves 1.2 Å, and then has 1 O at 1.34 Å. At a charge of +1, with one unpaired electron and 82% of the atoms' spin on two O, one O atom nearby moves 1.8 Å, into the empty site, and then has 2 O at 1.35 to 1.39 Å. At a charge of +3, with one unpaired electron and 90% of the atoms' spin on two O, one O atom nearby moves 1.8 Å, into the empty site, and then has 2 O at 1.41 to 1.45 Å, while one other O atom moves 1.2 Å, and 5 atoms have between them formed 3 O–O bonds of 1.32 to 1.45 Å.", "At a charge of +1, HSE06 leaves a force of 1.9 eV/Å, net of any in the perfect cell, on an atom, so that state might gain up to some tenths of an eV by relaxing. With self-interaction taken out, the study in r²SCAN traps a hole 1.40 eV from the valence-band top, at a charge of −3. Methods can differ by half an eV or more on such a carrier, even on one structure.", "The remaining notes are on the crystal's structure and ground state.", "Another structure of this formula, one from the Materials Project in space group Cmmm, lies 24 meV per atom below the crystal."]}, "run_times": {"this_property": ["Our DFT code, r²SCAN single point (12 atoms, 4×4×4 k-mesh): 8 s on 4 vCPUs (AMD EPYC).", "Our DFT code, HSE06 single point (12 atoms, 4×4×4 k-mesh): 14 s on 16 vCPUs (AMD EPYC).", "Our DFT code, r²SCAN single point with band energies (12 atoms, 5×5×5 k-mesh, bands at 4 k-points): 9 s on 4 vCPUs (AMD EPYC).", "Our DFT code, r²SCAN DFPT Γ-point phonons, permittivity and Born charges with their ground state (12 atoms, 5×5×5 k-mesh, further k-points of its own for the field's response): 26 s on 16 vCPUs (AMD EPYC).", "Our DFT code, r²SCAN DFPT Γ-point phonons with their ground state (12 atoms, 8×8×8 k-mesh): 53 s on 16 vCPUs (AMD EPYC).", "pydefect, finite-size charge corrections, 61 runs: 2 to 5 s each on 4 vCPUs, summing to 2.4 min.", "Its runs, timed or not, include those on the perfect crystal, and the semilocal search for the defect's structures."]}}